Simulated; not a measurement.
{"formula": "Rb3AgCr2O8", "space_group": "P-3m1", "property": "spin–orbit splittings at the band edges", "method": {"name": "r²SCAN with spin–orbit coupling", "program": "dft", "known_error": "In our tests on 11 semiconductors with no atom heavier than tellurium, r²SCAN's split-off energies were typically 5% under the measured ones (in Carrier and Wei, arXiv:cond-mat/0403409), while its gaps are usually too narrow, and its spin splittings have had only one test against measurement (Sakano et al., arXiv:1205.3005)."}, "notes": ["The bands, and so the gap, were made self-consistent with spin–orbit coupling, with no atom moved.", "The crystal has an inversion, which with time reversal keeps every level twofold, so no band's spins are split.", "The remaining notes are on the crystal's structure and ground state.", "In a chromate or an alkali metal's vanadate, the gap in r²SCAN can be too wide, as four were by 15 to 23% in our tests."], "values": {"r²SCAN_gap_without_the_coupling_eV": 2.66, "r²SCAN_gap_with_the_coupling_eV": 2.6, "valence_top_at": "A", "conduction_bottom_at": "M", "valence_spin_splitting_meV": 0, "valence_spin_splitting_coefficient_α_eV_Å": 0, "conduction_spin_splitting_meV": 0, "conduction_spin_splitting_coefficient_α_eV_Å": 0}, "structure": {"cell": {"a": 5.943, "c": 7.781}, "sites": [["Rb", "1a", 0, 0, 0], ["Rb", "2d", "1/3", "2/3", 0.3362], ["Ag", "1b", 0, 0, 0.5], ["Cr", "2d", "1/3", "2/3", 0.7711], ["O", "2d", "1/3", "2/3", 0.9793], ["O", "6i", 0.1826, 0.8174, 0.697]], "relaxed_in": "r²SCAN", "starting_structure": "a calculated one from the Alexandria database"}, "ground_state": {"method": "r²SCAN", "program": "dft", "energy_above_hull_meV_per_atom": 0, "magnetic_order": "none"}, "notes_on_the_results": {"notes": ["Without the coupling, neither edge is a threefold level that lies clear of the other bands, so no split-off energy is given."]}, "run_times": {"this_property": ["r²SCAN+SOC single point with band energies (14 atoms, 36 k-points, with a search for the band edges over many further k-points): 12 s on 16 vCPUs (Intel Xeon)."]}}